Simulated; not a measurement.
{"formula": "BiZn2SbO6", "space_group": "R3", "property": "elastic stiffness", "method": {"name": "r²SCAN, from the stresses under strains of about 1% with the atoms relaxed, at 0 K", "program": "dft", "known_error": "In our tests of r²SCAN on semiconductors and insulators without moments, the bulk modulus was typically 6% from the measured one (167 crystals), and the shear modulus 4%, mostly too high (57)."}, "notes": ["The constants are the independent ones, in Voigt's notation, with x along a and y in the plane of a and b.", "The first three moduli are a polycrystal's, as Hill's means of Reuss's and Voigt's bounds, and they give the sound speeds and the Debye temperature. The hydrostatic bulk modulus is a single crystal's, in the limit of zero pressure. The minimum conductivity is Cahill's estimate of what vibrations alone would carry in the same solid fully disordered, at high temperature, and isn't the crystal's.", "An elastically stable crystal can still have unstable vibrations.", "The values leave out spin–orbit coupling.", "The remaining notes are on the crystal's structure and ground state.", "With spin–orbit coupling a gap in r²SCAN is usually too narrow, so it needn't be nearer the real one than the gap without."], "structure": {"cell": {"a": 5.329, "c": 16.085}, "sites": [["Bi", "3a", 0, 0, 0], ["Zn", "3a", 0, 0, 0.2034], ["Zn", "3a", 0, 0, 0.79], ["Sb", "3a", 0, 0, 0.5177], ["O", "9b", 0.0012, 0.6907, 0.5876], ["O", "9b", 0.0294, 0.3424, 0.1171]], "relaxed_in": "r²SCAN", "starting_structure": "a calculated one from the Alexandria database"}, "values": {"bulk_modulus_GPa": 114, "shear_modulus_GPa": 50.2, "young_modulus_GPa": 131, "poisson_ratio": 0.31, "elastically_stable": true, "elastic_constants_GPa": {"C11": 256, "C12": 122, "C13": 76.9, "C33": 103, "C44": 47.2, "C14": -3.7, "C15": 18.3}, "density_g_per_cm3": 7.02, "hydrostatic_bulk_modulus_GPa": 97.8, "bulk_modulus_bounds_GPa": [97.8, 129], "shear_modulus_bounds_GPa": [45.5, 54.9], "universal_anisotropy_index": 1.4, "bulk_over_shear_modulus": 2.26, "young_moduli_along_x_y_z_GPa": [164, 164, 71.3], "linear_compressibilities_along_x_y_z_per_TPa": [0.96, 0.96, 8.31], "longitudinal_sound_speed_km_per_s": 5.07, "transverse_sound_speed_km_per_s": 2.67, "mean_sound_speed_km_per_s": 2.99, "debye_temperature_K": 377, "minimum_lattice_thermal_conductivity_W_per_m_K": 1.0}, "ground_state": {"method": "r²SCAN", "program": "dft", "energy_above_hull_meV_per_atom": 60, "magnetic_order": "none"}, "notes_on_the_results": {"notes": ["The remaining notes are on the crystal's structure and ground state.", "Without spin–orbit coupling, a wide gap in r²SCAN of an oxide of Bi is typically within about 10% of the measured edge of absorption."]}, "run_times": {"this_property": ["r²SCAN relaxation in a fixed cell for the elastic constants, 5 runs (10 atoms, 196 k-points): from 12 s (5 steps) to 29 s (6 steps) on 16 vCPUs (AMD EPYC), summing to 1.8 min."]}}